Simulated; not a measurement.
{"formula": "Ho2Ni2In", "space_group": "Cmmm", "property": "surface energy and work function", "of": {"face": "(0 0 1)", "termination": "half a plane of Ho, with Ni2In at 1.81 Å beneath it as cut"}, "method": {"name": "r²SCAN on a slab", "program": "our DFT code", "known_error": "In our r²SCAN tests, work functions were 0.2 eV too low on average and up to 0.7 (37 faces of 16 crystals), and five elements' mean surface energies within 21% of measurement; compounds' are untested."}, "notes": ["The slab has no spin, so any moment that Ni would take up at the face is left out.", "The surface stress is rough: in our test on one face of a metal, it went from 0.8 to 1.9 N/m with the mesh and the thickness.", "The cut leaves half of one plane on each side, and a face that ends in a whole plane can have very different values.", "The cut breaks 21.9 Ho–Ni (2.78 to 2.92 Å), 14.6 Ho–In (3.29 Å), 7.3 Ho–Ho (3.62 Å) and 3.7 In–In (3.62 Å) bonds per nm², for the two new faces together.", "The slab is bare and stoichiometric. A learned potential (PET-OMat) chose its cut and starting positions, from which r²SCAN relaxed it. A reconstruction may have been missed, and no other thickness was tried.", "The remaining notes are on the crystal's structure and ground state.", "Ho is calculated as trivalent, with its 4f electrons held in the core, so their moment and levels are left out. Its PAW file is pslibrary's, regenerated with an added f projector that was set by agreement with VASP."], "caution": "The crystal's structure or ground state is in some doubt; see the notes after the results.", "structure": {"cell": {"a": 3.867, "b": 14.139, "c": 3.619}, "sites": [["Ho", "4i", 0, 0.1387, 0], ["Ni", "4j", 0, 0.3005, 0.5], ["In", "2c", 0.5, 0, 0.5]], "relaxed_in": "r²SCAN", "starting_structure": "a calculated one from the Materials Project", "slab": {"atoms": 40, "thickness_A": 14.5, "surface_cell": {"a": 3.87, "b": 14.14, "gamma": 90.0}}}, "values": {"surface_energy_J_per_m2": 1.58, "work_function_eV": 3.12, "tensile_surface_stress_averaged_over_directions_N_per_m": 1.0, "outer_atoms_move_out_from_slab_middle_A": {"Ho": -0.19}}, "ground_state": {"method": "r²SCAN", "program": "our DFT code", "energy_above_hull_meV_per_atom": 0, "magnetic_order_without_4f_moments": "none"}, "notes_on_the_results": {"notes": ["Another cut of this face gives 1.54 J/m², as the mean of its two sides.", "The remaining notes are on the crystal's structure and ground state.", "Learned potentials relaxed some other structures of this formula and put them higher, and DFT didn't calculate them, so one may still be lower."]}, "run_times": {"this_property": ["The learned potential PET-OMat, first guess at the structure, which DFT may not use (5 atoms): 7 s on 4 vCPUs (AMD EPYC).", "The learned potential PET-OMat, screening and relaxations of candidate slabs, 3 runs (at most 112 atoms): from 30 s (1 face) to 2.1 min (12 faces) on 16 vCPUs (AMD EPYC), summing to 3.1 min.", "Our DFT code, r²SCAN relaxation in a fixed cell, 4 runs (cell with vacuum): from 18 s (10 atoms, 100 k-points, 5 steps) to 49 s (20 atoms, 50 k-points, 4 steps) on 16 vCPUs (AMD EPYC), summing to 2.5 min.", "Our DFT code, r²SCAN single point, 4 runs: from 39 s (5 atoms, 2,016 k-points) to 85 s (10 atoms, 210 k-points, cell with vacuum) on 4 vCPUs (AMD EPYC), summing to 3.9 min.", "Our DFT code, r²SCAN single point, 4 runs: from 32 s (10 atoms, 1,008 k-points) to 72 s (20 atoms, 112 k-points, cell with vacuum) on 16 vCPUs (AMD EPYC), summing to 3.8 min.", "Together these used 2.8 vCPU-hours.", "These runs were for 4 cuts of its faces together."]}}